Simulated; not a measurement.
{"formula": "CsIn3F10", "space_group": "Pmma", "property": "spin–orbit splittings at the band edges", "method": {"name": "r²SCAN with spin–orbit coupling", "program": "dft", "known_error": "In our tests on 11 semiconductors with no atom heavier than tellurium, r²SCAN's split-off energies were typically 5% under the measured ones (in Carrier and Wei, arXiv:cond-mat/0403409), while its gaps are usually too narrow, and its spin splittings have had only one test against measurement (Sakano et al., arXiv:1205.3005)."}, "notes": ["The bands, and so the gap, were made self-consistent with spin–orbit coupling, with no atom moved.", "The crystal has an inversion, which with time reversal keeps every level twofold, so no band's spins are split.", "The remaining notes are on the crystal's structure and ground state.", "The gap of a halide in r²SCAN is typically 25 to 35% too narrow, by our tests."], "structure": {"cell": {"a": 8.142, "b": 7.778, "c": 6.822}, "sites": [["Cs", "2e", 0.25, 0, 0.0219], ["In", "2b", 0, 0.5, 0], ["In", "4h", 0, 0.2302, 0.5], ["F", "2d", 0, 0.5, 0.5], ["F", "2f", 0.25, 0.5, 0.075], ["F", "4i", 0.0286, 0, 0.6737], ["F", "4k", 0.25, 0.2207, 0.4334], ["F", "8l", 0.0445, 0.3023, 0.8032]], "relaxed_in": "r²SCAN", "starting_structure": "a calculated one from the Materials Cloud three-dimensional crystals database, as copied in the data set Massive Atomic Diversity"}, "values": {"r²SCAN_gap_without_the_coupling_eV": 4.69, "r²SCAN_gap_with_the_coupling_eV": 4.69, "valence_top_at": "Γ", "conduction_bottom_at": "Γ", "valence_spin_splitting_meV": 0, "valence_spin_splitting_coefficient_α_eV_Å": 0, "conduction_spin_splitting_meV": 0, "conduction_spin_splitting_coefficient_α_eV_Å": 0}, "ground_state": {"method": "r²SCAN", "program": "dft", "energy_above_hull_meV_per_atom": 0, "magnetic_order": "none"}, "notes_on_the_results": {"notes": ["Without the coupling, neither edge is a threefold level that lies clear of the other bands, so no split-off energy is given."]}, "run_times": {"this_property": ["r²SCAN+SOC single point with band energies (28 atoms, 24 k-points, with a search for the band edges over many further k-points): 29 s on 16 vCPUs (AMD EPYC)."]}}